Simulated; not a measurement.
{"formula": "CuNi3O4", "space_group": "Cmmm", "property": "surface energy and band edges", "of": {"face": "(0 1 0)", "terminations": ["O, with 2 Ni at 0.19 Å beneath it as cut", "CuNiO2, with O at 2.00 Å beneath it as cut"]}, "method": {"name": "r²SCAN+U (U = 2.4 eV on Ni) on a slab, with HSE06 for the band edges that are marked so", "program": "dft", "known_error": "Magnets with a gap are untested, and on ten faces of other crystals ionisation energies were on average 0.8 eV too low in r²SCAN and 0.4 eV off in HSE06, and up to 1.7 and 1.1 too low. No slab in those tests had a U."}, "notes": ["The slab was started in the crystal's magnetic order, and no other was tried at the face.", "The band edges are the crystal's own, and leave out the face's states in the gap, which either side may hold.", "The moments are sizes, for each element's outermost atoms, however deep those lie. Each is within a sphere whose radius is about 0.4 of its atom's shortest bond, so a change in that bond at the face changes the value by that alone.", "The cut breaks 17.8 Ni–O (2.00 to 2.20 Å) and 5.9 Cu–O (2.39 Å) bonds per nm², for the two new faces together.", "The slab's two sides differ, so its energy and stress are their means, and any pair of numbers is in the order of the terminations.", "With a U, the d or f electrons at a face may have several states, and no other was sought.", "The slab is bare and stoichiometric. A learned potential (PET-OMat) chose its cut and starting positions, from which r²SCAN+U relaxed it, with its middle held. A reconstruction may have been missed.", "The remaining notes are on the crystal's structure and ground state.", "r²SCAN binds monovalent Cu in oxides too weakly against divalent Cu and the metal, by about 0.1 eV for each Cu atom in our test against measurement. So it makes Cu₂O unstable against CuO and Cu, though the real one is stable.", "r²SCAN+U can choose the wrong magnetic order, or give one to a crystal that really has none."], "caution": "Some of these results are doubtful; see the notes after them.", "values": {"mean_surface_energy_J_per_m2": 0.9, "ionisation_energy_eV": [4.46, 4.12], "electron_affinity_eV": [3.96, 3.61], "ionisation_energy_hse06_eV": [5.35, 4.6], "electron_affinity_hse06_eV": [2.88, 2.13], "empty_surface_states_below_conduction_bottom_eV": 0.42, "mean_tensile_surface_stress_averaged_over_directions_N_per_m": 3.1, "outer_atoms_move_out_from_slab_middle_A": [{"O": -0.06}, {"O": -0.04, "Cu": 0.06, "Ni": -0.05}], "moment_within_spheres_of_topmost_atoms_μB": [{"Ni": 1.65, "Cu": 0.62}, {"Ni": 1.59, "Cu": 0.61}], "their_moment_within_spheres_in_the_crystal_μB": [{"Ni": 1.66, "Cu": 0.61}, {"Ni": 1.61, "Cu": 0.61}]}, "structure": {"cell": {"a": 5.825, "b": 8.785, "c": 2.901}, "sites": [["Cu", "2a", 0, 0, 0], ["Ni", "2b", 0.5, 0, 0], ["Ni", "4f", 0.25, 0.25, 0.5], ["O", "4h", 0.236, 0, 0.5], ["O", "4i", 0, 0.2718, 0]], "relaxed_in": "r²SCAN+U (U = 2.4 eV on Ni)", "starting_structure": "a calculated one from the Materials Project", "slab": {"atoms": 80, "thickness_A": 22.0, "surface_cell": {"a": 5.8, "b": 5.83, "gamma": 90.0}}}, "ground_state": {"method": "r²SCAN+U", "program": "dft", "energy_above_hull_meV_per_atom": 48, "magnetic_order": "antiferromagnetic", "kind_of_order_is_decided_in_this_method": false}, "notes_on_the_results": {"notes": ["HSE06 changes the step in potential across the face by 0.6 eV, far more than usual, so its band edges are less sure.", "The remaining notes are on the crystal's structure and ground state.", "The magnetic order is undecided, since the lowest states are too close to rank with confidence.", "The gap depends on the order: in r²SCAN+U and on the same k-points, another state, with a net moment of 1.0 μB per formula unit, has a gap that is 0.07 eV narrower.", "The crystal has moments on Cu, which has no U, and in our tests on such compounds the gap in r²SCAN+U was typically a third of HSE06's."]}, "run_times": {"this_property": ["The learned potential PET-OMat, first guess at the structure, which DFT may not use (16 atoms): 12 s on 4 vCPUs (AMD EPYC).", "The learned potential PET-OMat, screening and relaxations of candidate slabs, 3 runs (at most 96 atoms): from 30 s (1 face) to 5.3 min (13 faces) on 16 vCPUs (AMD EPYC), summing to 7.4 min.", "r²SCAN+U single point, 16 runs (spin-polarised): from 19 s (16 atoms, 200 k-points) to 19 min (96 atoms, 42 k-points, cell with vacuum) on 16 vCPUs (AMD EPYC), summing to 66 min.", "r²SCAN+U single point, 2 runs (144 atoms, 42 k-points, spin-polarised, cell with vacuum): 11 to 19 min each on 32 vCPUs (AMD EPYC).", "r²SCAN+U relaxation in a fixed cell, 10 runs (spin-polarised, cell with vacuum): from 61 s (48 atoms, 16 k-points, 5 steps) to 13 min (144 atoms, 9 k-points, 5 steps) on 16 vCPUs (AMD EPYC), summing to 51 min.", "r²SCAN+U relaxation in a fixed cell, 2 runs (144 atoms, 20 k-points, spin-polarised, cell with vacuum, 5 steps): 12 to 14 min each on 32 vCPUs (AMD EPYC).", "r²SCAN+U single point with band energies, 2 runs (spin-polarised): 11 s (16 atoms, 5×5×5 k-mesh, bands at 1 k-point) and 9.0 min (80 atoms, 100 k-points, bands at 28 k-points, cell with vacuum) on 16 vCPUs (AMD EPYC).", "r²SCAN+U single point with band energies (16 atoms, 48 k-points, bands at 1 k-point, spin-polarised): 17 s on 4 vCPUs (AMD EPYC).", "r²SCAN+U single point with band energies (144 atoms, 42 k-points, bands at 17 k-points, spin-polarised, cell with vacuum): 14 min on 32 vCPUs (AMD EPYC).", "HSE06 single point with band energies (16 atoms, 48 k-points, bands at 3 k-points, spin-polarised): 33 s on 16 vCPUs (AMD EPYC).", "HSE06 single point, 3 runs (spin-polarised, cell with vacuum): from 9.8 min (48 atoms, 16 k-points) to 26 min (96 atoms, 6 k-points) on 16 vCPUs (AMD EPYC), summing to 46 min.", "HSE06 single point (96 atoms, 6 k-points, spin-polarised, cell with vacuum): 20 min on 32 vCPUs (Intel Xeon).", "Together these used 97 vCPU-hours.", "These runs were for 4 cuts of its faces together."]}}